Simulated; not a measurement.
{"defect": "a vacancy of Ge", "passivant": "H", "place": "3.5 Å into the Si₀.₅Ge₀.₅ from interface 1, the (001) interface of Si₀.₅Ge₀.₅ under Si", "stack": "Si₀.₅Ge₀.₅ on Si(001)", "series": ["H at one Ge vacancy (at Ge99, a vacancy of Ge) in a stack of Si₀.₅Ge₀.₅ on Si(001), by the number of passivating atoms"], "model": "The clean cell has 240 atoms and is 12.2 × 12.2 Å in the plane. It repeats 17 Å of Si₀.₅Ge₀.₅ and 16 Å of Si, with no vacuum. The cell is a coherent (001) superlattice of 17 Å of Si₀.₅Ge₀.₅ and 16 Å of Si, with Si's r²SCAN lattice constant in the plane (a = 5.444 Å). The Si₀.₅Ge₀.₅ is compressed by 1.9%. The alloy is quasi-random, with nearly its mean composition in each plane, and its band edges are those of a small cell that was chosen to match larger random ones'. It was built from the ideal lattices, and r²SCAN relaxed its atoms and, with the alloy ordered, its period.", "method": "Plane-wave PAW DFT in our DFT code, with waves that fade out about a cutoff of 510 eV and end at 561, the one k-point (¼, ¼, ¼) and 0.01 eV of Gaussian smearing. The meta-GGA r²SCAN and the screened hybrid HSE06 each relaxed all the atoms, at a fixed lattice. The learned potential PET-MAD, which knows no charge, relaxed 66 starts of the bare defect and 44 with the passivant, and proposed their forms. Rough neutral single points, and then the relaxed states' orbitals, suggested which charges could be stable with the Fermi level between about -0.3 and 1.1 eV on HSE06's scale below. No charge past ±4 was tried, nor past ±2 in a cell that differs from the clean one only by an O atom or an added H. r²SCAN relaxed the likeliest forms, and any that were built by rule, with the charge +2, +1, 0, −1, −2, −3 or −4 when bare and +1, 0, −1, −2 or −3 with the passivant. In each charge that the bare defect or the passivated one held, it also relaxed any new form among the lowest two that another learned potential found from those forms and 32 or more distortions. For the bare and the passivated defect that search had two rounds, whose starts and forms are counted together, repeats included. The second had more and other distortions, and handed up to twice as many forms to r²SCAN. HSE06 relaxed the lowest of them, and further starts. Each charge's lowest state was then solved again with a free spin and a search for lower electronic states. A charge counts only if it stays at the defect, and its periodic images are removed by this study's own solution of Komsa and Pasquarello's model for layered dielectrics. The single points are only of the charges that HSE06 holds. So small a cell can't show a shallow level. A layer's band edges are calculated apart, in the same functional on a k-mesh, and lined up by the potential at its inner atoms. They are the bulk material's, and lack a thin layer's confinement, though a monolayer's are those of the lone sheet. A crystal's have r²SCAN's shift from spin–orbit coupling, which nothing else has, and a glass's lie in the tails of its bands. No energy has vibrations or temperature.", "known_errors": "Against 10 measured activation energies of H₂'s reaction with dangling bonds and of the H's loss, with zero-point terms, HSE06 was 0.35 eV off on average (16% of their size). That missed our marks, but beat predicting no change between like cases. The others' mean misses were: HISS 0.36 eV (17%), r²SCAN 0.39 eV (18%). At the Si and Ge of a channel, its barriers counted from H₂ in the gas were on average 0.33 eV too low (21%), and its energies to free an H atom 0.48 eV too high (18%). Some of the measured barriers count from H₂ dissolved in the oxide, which could move that first error by 0.1 eV (6%) either way. Those are all in Si, SiGe, SiC or SiO₂, and no other material's, passivant's or step's energy was checked. r²SCAN's anharmonic X–H stretches were on average 2.6% from 12 measured ones, some of them on free surfaces. That failed our check, as it did no better between like cases than predicting no change. Against 10 measured levels of dangling bonds at Si and SiC under SiO₂, HSE06 was 0.58 eV off on average (28% of the gap). That failed our check, as it did no better between like cases than predicting no change. On Si its +1/0 levels were on average 0.31 eV too low (28%), and its 0/−1 levels 0.13 eV too high (12%). On SiC those of a C adatom over a second-layer C, which may not be the measured centre, were 2.01 eV too high (62%). Against 46 measured levels of main-group defects in bulk crystals, placed in the middle of such stacks' channels, HSE06 gave a value for 43, and was 0.13 eV off on average (7% of the gap). That missed our marks, but beat predicting no change between like cases. Against 24 measured levels of transition metals placed likewise, HSE06 was 0.18 eV off on average (13% of the gap). That passed our check. Against 7 measured valence offsets of heterojunctions, HSE06 was 0.12 eV off on average (23% of their size). That missed our marks, but beat predicting no change between like cases. HSE06's isotropic hyperfine couplings were a median of 22% from 9 measured ones. That missed our marks, but beat predicting no change between like cases. This stack's HSE06 barrier for holes from Si₀.₅Ge₀.₅ into Si, as a mean over its interfaces, is 0.15 eV (42%) over one laboratory's measurement. A 4×4 k-mesh moved r²SCAN's formation energies of seven defects by up to 0.03 eV (about 1%) in a stack on Si that is 12 Å wide, and a Si vacancy's by 0.18 eV (about 5%) in one of 11 Å. The search for forms had one round unless the method says two, and it can miss a lower one, above all in a glass. After one round, a harder search put some charge over 0.1 eV lower in r²SCAN in 18 of 70 random defects, by 0.55 eV on average (19% of those formation energies) and up to 1.3. After two, a third round did so in 8 of 50 others, by 0.47 eV on average (23% of those formation energies) and up to 1.0. A state with fewer than two unpaired electrons had our DFT code's light search for lower electronic states, and its standard one lowered none of 180 such states. In 139 defects, VASP's r²SCAN levels on the same structures differed by 0.02 eV on average (0.8% of the first layer's HSE06 gap). In 73 cases drawn at random, a wider search from another seed found a passivated form over 0.1 eV lower in r²SCAN for 21, by up to 3.44 eV (74% of its binding energy). In 69 cases, VASP's r²SCAN binding energy on the same structures differed by 0.03 eV on average (0.5%).", "notes": ["The lone interstitial: In HSE06's charge +1 it brings the new bonds Si54–H241 and Ge64–H241. In HSE06's charge −1 it brings the new bond Si55–H241.", "In HSE06 the conduction band of Si reaches into the gap of Si₀.₅Ge₀.₅, to 0.61 eV, so a level or a Fermi level over that lies in that band.", "Bare: In r²SCAN charge 0 lies 0.13 eV lower, by its relaxation alone, once the defect has moved to a site nearby, which isn't counted here.", "With the passivant: At a level outside the gap of Si₀.₅Ge₀.₅, one of the two charges would in time give its carrier to those bands. It stays at the defect here, since this thin cell's gap is wider or its own atoms hold it."], "conventions": "Edges, levels and orbitals count from each functional's own valence edge of Si₀.₅Ge₀.₅, where that layer comes nearest to the bare defect, though a lone interstitial inside that layer counts from the edge at its own place. A built-in field makes that edge vary with depth, which moves any energy that changes the charge. A binding energy is what it takes to remove the passivant, and a reaction energy is negative where passivation gives energy off. An energy at an edge or at mid-gap has the Fermi level there in Si₀.₅Ge₀.₅, and each defect in its lowest held charge. Atoms keep their numbers in the clean stack, added ones follow those, and z runs across the layers. Each near atom is at its periodic image nearest the defect, so a bond may cross the cell's edge. An IAO charge is an atom's charge in our DFT code's intrinsic atomic orbitals.", "band_edges_eV": {"HSE06": {"Si₀.₅Ge₀.₅": {"valence": 0.0, "conduction": 0.73}, "Si": {"valence": -0.51, "conduction": 0.61}}, "HISS": {"Si₀.₅Ge₀.₅": {"valence": 0.0, "conduction": 0.98}, "Si": {"valence": -0.55, "conduction": 0.86}}, "TASK": {"Si₀.₅Ge₀.₅": {"valence": 0.0, "conduction": 0.72}, "Si": {"valence": -0.49, "conduction": 0.51}}, "r²SCAN": {"Si₀.₅Ge₀.₅": {"valence": 0.0, "conduction": 0.42}, "Si": {"valence": -0.48, "conduction": 0.28}}, "G₀W₀ from HSE06, in the bulk crystal, on HSE06's scale, with no like correction to the defect's levels": {"known_error": "G₀W₀'s edges aren't shown to be better than the hybrids'. It has no vertex terms or vibrations, its gap of Si is 1.41 eV, or 26% over the 1.12 measured at room temperature, and a start from r²SCAN made seven crystals' gaps 6 to 15% narrower.", "Si₀.₅Ge₀.₅": {"valence": -0.55, "conduction": 0.42}, "Si": {"valence": -1.06, "conduction": 0.34}}}, "binding_energy_eV": {"against a free H atom": {"with both in charge 0": {"HSE06": 2.81, "HISS": 3.13, "r²SCAN": 2.86}, "with both in charge −1": {"HSE06": 2.8, "HISS": 2.97, "r²SCAN": 2.82}, "with both in charge −2": {"HSE06": 2.54, "HISS": 2.79, "r²SCAN": 2.6}, "at the valence edge": {"HSE06": 2.81, "HISS": 3.13, "r²SCAN": 2.86}, "at mid-gap": {"HSE06": 2.8, "HISS": 3.11, "r²SCAN": 2.81}, "at the conduction edge": {"HSE06": 2.54, "HISS": 2.79, "r²SCAN": 2.61}}, "against interstitial H, as found at one place 8.1 Å into the Si₀.₅Ge₀.₅": {"at the valence edge, where HSE06 gives that the charge +1": {"HSE06": 1.87, "r²SCAN": 2.03}, "at mid-gap, where HSE06 gives that the charge −1": {"HSE06": 2.01, "r²SCAN": 1.89}, "at the conduction edge, where HSE06 gives that the charge −1": {"HSE06": 1.38, "r²SCAN": 1.47}}}, "reaction_energy_at_mid-gap_eV": {"exchanging atoms with H₂ molecules": {"HSE06": -0.53, "HISS": -0.85, "r²SCAN": -0.48}}, "effect on the gap of Si₀.₅Ge₀.₅": {"bare, it has a deep level in the gap; with the passivant, it has a deep level in the gap": ["HSE06", "HISS", "TASK", "r²SCAN"]}, "lowest_held_charges_as_the_Fermi_level_rises_through_that_gap": {"bare": {"HSE06": ["0", "−1", "−2"], "HISS": ["0", "−1", "−2"], "TASK": ["0", "−1", "−2"], "r²SCAN": ["0", "−1", "−2"]}, "passivated": {"HSE06": ["0", "−1", "−2"], "HISS": ["0", "−1", "−2"], "TASK": ["0", "−1", "−2"], "r²SCAN": ["0", "−1"]}}, "charge_transition_levels_eV": {"bare": {"0/−1": {"HSE06": 0.31, "HISS": 0.48, "TASK": 0.18, "r²SCAN": 0.1}, "−1/−2": {"HSE06": 0.42, "HISS": 0.67, "TASK": 0.22, "r²SCAN": 0.2}}, "passivated": {"+1/0": {"HSE06": -0.2, "HISS": -0.15, "TASK": -0.31, "r²SCAN": -0.3}, "0/−1": {"HSE06": 0.32, "HISS": 0.64, "TASK": 0.25, "r²SCAN": 0.14}, "−1/−2": {"HSE06": 0.67, "HISS": 0.85, "TASK": 0.6, "r²SCAN": 0.42}}}, "agreement_of_the_functionals": {"spread_of_the_binding_energy_at_mid-gap": "0.31 eV, or 11% of HSE06's binding energy", "all_give_the_reaction_with_the_elements_one_sign": true}, "bare_at_mid-gap_in_HSE06": [{"charge": "−1", "net_spin_moment_mu_B": 1, "atoms": [{"atom": "Si109", "bonds_angstrom": {"Ge111": 2.417, "Ge120": 2.417, "Si92": 2.524}, "bond_angles_degrees": [97.7, 98.6, 100.8], "iao_charge": 0.07, "iao_charge_in_the_clean_stack": 0.07}, {"atom": "Si104", "bonds_angstrom": {"Si114": 2.371, "Ge119": 2.415, "Si94": 2.498}, "bond_angles_degrees": [97.3, 99.9, 104.7], "iao_charge": 0.04, "iao_charge_in_the_clean_stack": 0.04}, {"atom": "Ge84", "bonds_angstrom": {"Si80": 2.409, "Ge74": 2.459, "Ge95": 2.534}, "bond_angles_degrees": [97.8, 100.1, 101.6], "iao_charge": -0.14, "iao_charge_in_the_clean_stack": -0.02}, {"atom": "Ge89", "bonds_angstrom": {"Si71": 2.406, "Si91": 2.463, "Ge79": 2.463}, "bond_angles_degrees": [99.9, 101.7, 101.9], "iao_charge": -0.17, "iao_charge_in_the_clean_stack": -0.04}], "distances_across_the_defect_angstrom": {"Si109–Si104": 2.77, "Ge84–Ge89": 3.11, "Si109–Ge84": 3.33, "Si109–Ge89": 3.34, "Si104–Ge84": 3.4, "Si104–Ge89": 3.49}, "largest_move_of_a_host_atom_angstrom": {"within 5 Å": 0.6, "beyond": 0.19}, "hirshfeld_spins": {"Ge89": 0.18, "Ge84": 0.17, "Ge95": 0.08, "Si91": 0.07}, "hyperfine_couplings_MHz": [{"atom": "Ge84", "isotope": "Ge-73", "isotropic": -197.7, "principal_values": [-212.1, -191.7, -189.2]}, {"atom": "Ge89", "isotope": "Ge-73", "isotropic": -173.0, "principal_values": [-188.6, -166.1, -164.3]}, {"atom": "Si91", "isotope": "Si-29", "isotropic": -66.3, "principal_values": [-83.8, -58.4, -56.6]}, {"atom": "Ge95", "isotope": "Ge-73", "isotropic": -41.8, "principal_values": [-49.7, -38.3, -37.4]}], "localised_orbitals": [{"eV": 0.17, "spin": "up", "filling": 1.0, "share_on_the_near_atoms": 0.57, "largest_shares": {"Ge84": 0.14, "Ge89": 0.14, "Ge95": 0.07, "Si91": 0.06}}, {"eV": 0.73, "spin": "down", "filling": 0.0, "share_on_the_near_atoms": 0.6, "largest_shares": {"Ge84": 0.14, "Ge89": 0.14, "Ge95": 0.07, "Si91": 0.06}}, {"eV": 0.9, "spin": "up", "filling": 0.0, "share_on_the_near_atoms": 0.44, "largest_shares": {"Si109": 0.12, "Si104": 0.11, "Si92": 0.05, "Si94": 0.04}}, {"eV": 0.91, "spin": "down", "filling": 0.0, "share_on_the_near_atoms": 0.45, "largest_shares": {"Si109": 0.12, "Si104": 0.11, "Si92": 0.05, "Si94": 0.04}}], "included_correction_for_periodic_images_eV": 0.03}], "passivated_in_HSE06": [{"charge": "+1", "net_spin_moment_mu_B": 0, "atoms": [{"atom": "H241", "bonds_angstrom": {"Si104": 1.489}, "iao_charge": -0.09}, {"atom": "Si109", "bonds_angstrom": {"Si92": 2.326, "Ge120": 2.367, "Ge111": 2.368}, "bond_angles_degrees": [108.2, 116.9, 116.9], "iao_charge": 0.17, "iao_charge_in_the_clean_stack": 0.07}, {"atom": "Si104", "bonds_angstrom": {"H241": 1.489, "Si114": 2.327, "Si94": 2.353, "Ge119": 2.366}, "bond_angles_degrees": [104.6, 104.6, 109.2, 111.5, 112.7, 113.8], "iao_charge": 0.11, "iao_charge_in_the_clean_stack": 0.04}, {"atom": "Ge84", "bonds_angstrom": {"Si80": 2.387, "Ge74": 2.474, "Ge95": 2.571}, "bond_angles_degrees": [97.2, 102.6, 104.5], "iao_charge": -0.04, "iao_charge_in_the_clean_stack": -0.02}, {"atom": "Ge89", "bonds_angstrom": {"Si71": 2.397, "Ge79": 2.471, "Si91": 2.5}, "bond_angles_degrees": [98.3, 103.7, 105.6], "iao_charge": -0.06, "iao_charge_in_the_clean_stack": -0.04}], "distances_across_the_defect_angstrom": {"Ge84–Ge89": 2.97, "Si109–Ge84": 3.76, "Si109–Ge89": 3.8, "Si104–Ge84": 3.89, "Si104–Ge89": 3.93, "Si109–Si104": 4.12}, "new_bonds_angstrom": {"Si104–H241": 1.49}, "largest_move_of_a_host_atom_angstrom": {"within 5 Å": 0.48, "beyond": 0.17}, "localised_orbitals": [{"eV": 0.03, "spin": "both", "filling": 0.0, "share_on_the_near_atoms": 0.59, "largest_shares": {"Si109": 0.32}}, {"eV": 0.31, "spin": "both", "filling": 0.0, "share_on_the_near_atoms": 0.59, "largest_shares": {"Ge84": 0.15, "Ge89": 0.15, "Ge95": 0.07, "Si91": 0.06}}], "included_correction_for_periodic_images_eV": 0.05}, {"charge": "0", "net_spin_moment_mu_B": 1, "atoms": [{"atom": "H241", "bonds_angstrom": {"Si104": 1.49}, "iao_charge": -0.08}, {"atom": "Si109", "bonds_angstrom": {"Si92": 2.342, "Ge120": 2.38, "Ge111": 2.382}, "bond_angles_degrees": [103.8, 111.3, 111.5], "iao_charge": 0.0, "iao_charge_in_the_clean_stack": 0.07}, {"atom": "Si104", "bonds_angstrom": {"H241": 1.49, "Si114": 2.33, "Si94": 2.348, "Ge119": 2.37}, "bond_angles_degrees": [104.5, 104.5, 109.6, 110.8, 112.5, 114.3], "iao_charge": 0.11, "iao_charge_in_the_clean_stack": 0.04}, {"atom": "Ge84", "bonds_angstrom": {"Si80": 2.392, "Ge74": 2.461, "Ge95": 2.587}, "bond_angles_degrees": [97.5, 101.1, 105.0], "iao_charge": -0.02, "iao_charge_in_the_clean_stack": -0.02}, {"atom": "Ge89", "bonds_angstrom": {"Si71": 2.403, "Ge79": 2.46, "Si91": 2.516}, "bond_angles_degrees": [98.2, 102.3, 105.8], "iao_charge": -0.04, "iao_charge_in_the_clean_stack": -0.04}], "distances_across_the_defect_angstrom": {"Ge84–Ge89": 2.9, "Si109–Ge84": 3.61, "Si109–Ge89": 3.64, "Si104–Ge84": 3.87, "Si104–Ge89": 3.9, "Si109–Si104": 3.96}, "new_bonds_angstrom": {"Si104–H241": 1.49}, "largest_move_of_a_host_atom_angstrom": {"within 5 Å": 0.51, "beyond": 0.18}, "hirshfeld_spins": {"Si109": 0.45}, "hyperfine_couplings_MHz": [{"atom": "Si109", "isotope": "Si-29", "isotropic": -348.3, "principal_values": [-463.9, -291.3, -289.7]}, {"atom": "Si121", "isotope": "Si-29", "isotropic": -28.6, "principal_values": [-39.6, -23.5, -22.8]}, {"atom": "Si130", "isotope": "Si-29", "isotropic": -28.4, "principal_values": [-39.2, -23.3, -22.6]}, {"atom": "Si104", "isotope": "Si-29", "isotropic": -11.1, "principal_values": [-16.3, -8.7, -8.4]}], "localised_orbitals": [{"eV": -0.31, "spin": "up", "filling": 1.0, "share_on_the_near_atoms": 0.43, "largest_shares": {"Si109": 0.17, "Ge84": 0.03, "Si130": 0.03, "Si121": 0.03}}, {"eV": 0.53, "spin": "up", "filling": 0.0, "share_on_the_near_atoms": 0.58, "largest_shares": {"Ge84": 0.15, "Ge89": 0.14, "Ge95": 0.07, "Si91": 0.06}}, {"eV": 0.55, "spin": "down", "filling": 0.0, "share_on_the_near_atoms": 0.57, "largest_shares": {"Ge89": 0.14, "Ge84": 0.14, "Ge95": 0.07, "Si91": 0.06}}, {"eV": 0.66, "spin": "down", "filling": 0.0, "share_on_the_near_atoms": 0.58, "largest_shares": {"Si109": 0.28, "Si92": 0.04, "H241": 0.04}}], "included_correction_for_periodic_images_eV": 0.0}, {"charge": "−1", "net_spin_moment_mu_B": 0, "atoms": [{"atom": "H241", "bonds_angstrom": {"Si104": 1.485}, "iao_charge": -0.08}, {"atom": "Si109", "bonds_angstrom": {"Si92": 2.357, "Ge120": 2.386, "Ge111": 2.481}, "bond_angles_degrees": [96.3, 101.8, 109.9], "iao_charge": -0.03, "iao_charge_in_the_clean_stack": 0.07}, {"atom": "Si104", "bonds_angstrom": {"H241": 1.485, "Si114": 2.334, "Si94": 2.338, "Ge119": 2.362}, "bond_angles_degrees": [102.0, 106.1, 110.2, 111.2, 111.3, 115.2], "iao_charge": 0.11, "iao_charge_in_the_clean_stack": 0.04}, {"atom": "Ge84", "bonds_angstrom": {"Si80": 2.421, "Ge95": 2.607, "Ge74": 2.611}, "bond_angles_degrees": [89.5, 95.2, 99.5], "iao_charge": 0.03, "iao_charge_in_the_clean_stack": -0.02}, {"atom": "Ge89", "bonds_angstrom": {"Si71": 2.403, "Ge79": 2.435, "Si91": 2.479}, "bond_angles_degrees": [98.4, 101.8, 106.0], "iao_charge": -0.14, "iao_charge_in_the_clean_stack": -0.04}], "distances_across_the_defect_angstrom": {"Si109–Ge84": 2.85, "Ge84–Ge89": 2.86, "Si109–Ge89": 3.56, "Si104–Ge84": 3.73, "Si109–Si104": 3.87, "Si104–Ge89": 3.95}, "new_bonds_angstrom": {"Si104–H241": 1.49}, "largest_move_of_a_host_atom_angstrom": {"within 5 Å": 0.78, "beyond": 0.18}, "localised_orbitals": [{"eV": 0.11, "spin": "both", "filling": 1.0, "share_on_the_near_atoms": 0.5, "largest_shares": {"Si109": 0.11, "Ge89": 0.1, "Ge74": 0.06, "Ge95": 0.06}}, {"eV": 0.81, "spin": "both", "filling": 0.0, "share_on_the_near_atoms": 0.53, "largest_shares": {"Ge84": 0.12, "Si109": 0.08, "Ge89": 0.06, "Ge95": 0.05}}], "included_correction_for_periodic_images_eV": 0.02, "near_atoms_angstrom": {"H241": [-0.37, -0.19, 0.39], "Si104": [-1.63, -0.53, 1.09], "Ge84": [0.2, 1.39, -1.53], "Si109": [1.94, 0.89, 0.67], "Ge89": [0.86, -1.37, -1.86], "Si114": [-2.16, 1.31, 2.41], "Ge119": [-0.97, -2.37, 2.41], "Si94": [-3.29, -1.18, -0.43], "Ge111": [2.61, -0.94, 2.21], "Ge95": [-0.82, 3.54, -0.45], "Si91": [1.44, -3.34, -0.48], "Ge120": [1.57, 2.53, 2.36], "Ge74": [-1.87, 1.23, -3.11], "Ge79": [-0.84, -2.4, -3.26], "Si129": [0.9, -1.69, 3.73], "Si92": [3.97, 1.34, -0.45], "Si124": [-0.31, 1.92, 3.74], "Si80": [1.65, 2.42, -3.17], "Si71": [2.82, -1.14, -3.24]}}, {"charge": "−2", "net_spin_moment_mu_B": 1, "atoms": [{"atom": "H241", "bonds_angstrom": {"Si104": 1.486}, "iao_charge": -0.07}, {"atom": "Si109", "bonds_angstrom": {"Si92": 2.366, "Ge120": 2.409, "Ge111": 2.464}, "bond_angles_degrees": [95.7, 101.2, 106.9], "iao_charge": -0.03, "iao_charge_in_the_clean_stack": 0.07}, {"atom": "Si104", "bonds_angstrom": {"H241": 1.486, "Si114": 2.334, "Si94": 2.338, "Ge119": 2.368}, "bond_angles_degrees": [103.1, 106.1, 110.4, 110.7, 111.5, 114.3], "iao_charge": 0.11, "iao_charge_in_the_clean_stack": 0.04}, {"atom": "Ge84", "bonds_angstrom": {"Si80": 2.415, "Ge95": 2.51, "Ge74": 2.555}, "bond_angles_degrees": [94.2, 95.5, 102.5], "iao_charge": -0.07, "iao_charge_in_the_clean_stack": -0.02}, {"atom": "Ge89", "bonds_angstrom": {"Si71": 2.411, "Si91": 2.438, "Ge79": 2.468}, "bond_angles_degrees": [96.8, 100.1, 101.4], "iao_charge": -0.24, "iao_charge_in_the_clean_stack": -0.04}], "distances_across_the_defect_angstrom": {"Si109–Ge84": 2.96, "Ge84–Ge89": 3.1, "Si109–Ge89": 3.33, "Si104–Ge84": 3.73, "Si109–Si104": 3.77, "Si104–Ge89": 3.84}, "new_bonds_angstrom": {"Si104–H241": 1.49}, "largest_move_of_a_host_atom_angstrom": {"within 5 Å": 0.58, "beyond": 0.14}, "hirshfeld_spins": {"Si109": 0.2, "Ge84": 0.16, "Ge74": 0.07, "Ge111": 0.05}, "hyperfine_couplings_MHz": [{"atom": "Si109", "isotope": "Si-29", "isotropic": -423.4, "principal_values": [-465.6, -404.9, -399.5]}, {"atom": "Ge84", "isotope": "Ge-73", "isotropic": -261.3, "principal_values": [-272.3, -257.1, -254.5]}, {"atom": "Si121", "isotope": "Si-29", "isotropic": -41.7, "principal_values": [-51.6, -37.3, -36.2]}, {"atom": "Si67", "isotope": "Si-29", "isotropic": -39.7, "principal_values": [-48.8, -35.7, -34.6]}], "localised_orbitals": [{"eV": 0.36, "spin": "up", "filling": 1.0, "share_on_the_near_atoms": 0.56, "largest_shares": {"Ge89": 0.13, "Si109": 0.12, "Ge79": 0.05, "Ge120": 0.04}}, {"eV": 0.47, "spin": "down", "filling": 1.0, "share_on_the_near_atoms": 0.57, "largest_shares": {"Ge89": 0.16, "Si109": 0.07, "Ge95": 0.06, "Ge84": 0.05}}, {"eV": 0.52, "spin": "up", "filling": 1.0, "share_on_the_near_atoms": 0.58, "largest_shares": {"Ge84": 0.14, "Si109": 0.08, "Ge89": 0.06, "Ge95": 0.05}}], "included_correction_for_periodic_images_eV": 0.12}], "hydrogen's_vibrations_in_r²SCAN": {"charge": "0", "stretches_with_only_that_bond's_atoms_moving_per_cm": [{"bond": "Si104–H241", "length_angstrom": 1.488, "with_H": {"harmonic": 2130, "anharmonic_fundamental": 2023}, "with_D": {"harmonic": 1533, "anharmonic_fundamental": 1478}}], "harmonic_modes_of_its_H_with_all_other_atoms_held_per_cm": [559, 597, 2099], "their_zero_point_energy_eV": {"H": 0.202, "D": 0.143}}, "higher_forms_with_the_passivant": {"charge +1": {"r²SCAN": [{"eV_higher": 0.07, "net_spin_moment_mu_B": 0, "new_bonds_angstrom": {"Si109–H241": 1.49}}, {"eV_higher": 0.4, "net_spin_moment_mu_B": 0, "new_bonds_angstrom": {"Ge89–H241": 1.54}}]}, "charge 0": {"r²SCAN": [{"eV_higher": 0.38, "net_spin_moment_mu_B": 1, "new_bonds_angstrom": {"Ge89–H241": 1.54}}, {"eV_higher": 2.67, "net_spin_moment_mu_B": 1, "new_bonds_angstrom": {"Si94–Si114": 2.47, "Si104–Si124": 2.38, "Si104–H241": 1.57}, "broken_bonds_angstrom": {"Si94–Si104": 3.72, "Si114–Si124": 3.68}}]}, "charge −1": {"HSE06": [{"eV_higher": 0.05, "net_spin_moment_mu_B": 2, "new_bonds_angstrom": {"Si104–H241": 1.49}}], "r²SCAN": [{"eV_higher": 0.01, "net_spin_moment_mu_B": 2, "new_bonds_angstrom": {"Si104–H241": 1.49}}, {"eV_higher": 0.25, "net_spin_moment_mu_B": 0, "new_bonds_angstrom": {"Ge89–H241": 1.54}}]}, "charge −2": {"r²SCAN": [{"eV_higher": 0.28, "net_spin_moment_mu_B": 1, "new_bonds_angstrom": {"Ge89–H241": 1.54}}]}}, "charges_tried_and_not_held_with_the_passivant": {"HSE06": {"−3": "an electron lay in the stack's own empty states, wholly or in part"}, "r²SCAN": {"−3": "an electron lay in the stack's own empty states, wholly or in part"}}, "run_times": ["r²SCAN relaxation in our DFT code, 55 runs (239 to 241 atoms): 43 to 1,467 s each on 16 vCPUs (AMD EPYC, AMD EPYC 9755, Intel Xeon).", "search of the defect's forms with the learned potential PET-MAD, 6 runs (239 to 241 atoms): 154 to 585 s each on 16 vCPUs (AMD EPYC, Intel Xeon).", "r²SCAN single point with a search for lower states in our DFT code, 7 runs (239 to 241 atoms): 144 to 681 s each on 16 vCPUs (AMD EPYC, Intel Xeon).", "r²SCAN rough single points on the proposed forms in our DFT code, 12 runs (239 to 241 atoms): 74 to 235 s each on 16 vCPUs (AMD EPYC, AMD EPYC 9755, AMD EPYC 9R45, Intel Xeon, Intel Xeon 6975P-C).", "relaxations with a learned potential, and not DFT, 20 runs (239 to 241 atoms): 2 to 12 s each on one shared H100.", "r²SCAN relaxation in our DFT code, 39 runs (239 to 240 atoms): 11 to 34 s each on one H100.", "HSE06 relaxation in our DFT code, 6 runs (240 to 241 atoms): 14 to 27 s each on one H200.", "HSE06 single point with a search for lower states in our DFT code, 4 runs (240 to 241 atoms): 37 to 50 s each on one H200.", "HSE06 relaxation in our DFT code, 3 runs (239 atoms): 152 to 1,072 s each on 32 vCPUs (AMD EPYC, Intel Xeon).", "HSE06 relaxation in our DFT code, 8 runs (239 to 240 atoms): 20 to 57 s each on one H100.", "HSE06 single point with a search for lower states in our DFT code, 8 runs (239 to 240 atoms): 41 to 190 s each on one H100.", "HISS single point with a search for lower states in our DFT code, 8 runs (239 to 240 atoms): 55 to 127 s each on one H100.", "TASK single point with a search for lower states in our DFT code, 7 runs (239 to 240 atoms): 13 to 19 s each on one H100.", "TASK single point with a search for lower states in our DFT code (240 atoms): 131 s on 16 vCPUs (AMD EPYC).", "r²SCAN single point with a search for lower states in our DFT code, 4 runs (240 atoms): 15 to 20 s each on one H100.", "r²SCAN displacements of hydrogen in our DFT code (240 atoms): 2,191 s on 16 vCPUs (AMD EPYC 9755)."]}